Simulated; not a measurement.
{"formula": "Si", "space_group": "Fd-3m", "property": "point defect", "of": {"defect": "Cd on Si's site"}, "method": {"name": "HSE06 supercell at one k-point, with the atoms relaxed from where r²SCAN left them after a search in PBEsol, and corrected for its size, with r²SCAN's changes of energy in a larger supercell of 128 atoms", "program": "VASP 6.6.1, with our DFT code for the band gap and the permittivities, our DFT code for the step to the valence-band top, and pydefect 0.10.1 for the correction", "known_error": "This sort of defect wasn't checked systematically, but donors' levels deeper than 0.1 eV were 0.3 eV from measured ones on average, and anion vacancies' 0.5 eV; those tests had no larger supercell and no relaxation in the hybrid. This method failed a later check on impurities of many sorts, though it would have passed without the cases in Ge. It missed 11 of 52 measured levels, and we allowed at most a fifth. With each missed one put at a band edge, it was off by 17% of the gap on average, and a guess of mid-gap by 24%. That leaves out 54 more, which it hadn't settled or hadn't been run for. Of the 33 in hosts other than Ge it missed 2, and was off by 9%, against that guess's 24%. Any check of this hybrid's levels against measurement, here or in the notes, used r²SCAN's step from the supercell's highest filled level to the valence-band top. None was repeated with the hybrid's own step, which is used here. That step is calculated in our DFT code, and is taken to be the same in VASP."}, "notes": ["Only the nearest neighbours are listed, so longer bonds may be left out."], "caution": "Some of these results are doubtful; see the notes after them.", "structure": {"origin_choice": 2, "cell": {"a": 5.444}, "sites": [["Si", "8a", 0.125, 0.125, 0.125]], "relaxed_in": "r²SCAN", "starting_structure": "a measured one from the Crystallography Open Database"}, "values": {"host_band_gap_eV": 1.15, "stable_charges": [1, 0, -1, -2], "transition_levels": [{"charges": "+1/0", "above_valence_band_eV": 0.23, "below_conduction_band_eV": 0.91}, {"charges": "0/-1", "above_valence_band_eV": 0.55, "below_conduction_band_eV": 0.6}, {"charges": "-1/-2", "above_valence_band_eV": 1.03, "below_conduction_band_eV": 0.12}], "capture_of_a_carrier": {"charge_before": 0, "captures": "electron", "zero_phonon_line_eV": 0.6, "relaxation_energy_eV": 0.15, "mean_phonon_energy_meV": 46, "huang_rhys_factor": null, "classical_barrier_to_nonradiative_capture_eV": null, "emission_peak_if_radiative_eV": 0.45, "emission_width_at_300_K_eV": 0.23}}, "measured": ["Measured on Si (Fd-3m): defect level above the valence band 0.55 eV (for Cd, acceptor).", "Measured on Si (Fd-3m): defect level above the valence band 455 meV (single crystal, for Cd, double acceptor, 0/- level, substitutional, Poole-Frenkel corrected, assuming temperature-independent capture cross section, DLTS).", "Measured on Si (Fd-3m): defect level above the valence band 0.55 eV (for Cd, double acceptor, singly charged level).", "Measured on Si (Fd-3m): defect level above the valence band 510 meV (single crystal, for Cd, double acceptor, 0/- level, substitutional, Poole-Frenkel corrected, assuming capture cross section varies as T^-2, DLTS).", "Measured on Si (Fd-3m): defect level below the conduction band 0.45 eV (for Cd, acceptor).", "Measured on Si (Fd-3m): defect level below the conduction band 0.45 eV (for Cd, double acceptor, (-/--), substitutional).", "Measured on Si (Fd-3m): defect level below the conduction band 0.45 eV (for Cd, double acceptor, doubly charged level)."], "ground_state": {"method": "r²SCAN", "program": "our DFT code", "energy_above_hull_meV_per_atom": 0, "magnetic_order": "none"}, "notes_on_the_results": {"notes": ["Charges from +2 to −2 were calculated, in a supercell of 54 atoms whose images lie 11.5 Å apart. There, at one mean-value k-point, away from Γ, VASP relaxed 14 defect structures with PBEsol, and then, with r²SCAN, the best at each charge that the defect held. A relaxation stops, often at its first step in the second functional, once it is predicted to gain under 4 meV more in the first or 8 meV in the second, and that gain is counted. One that runs out of steps may have up to 50 meV left. The size correction (after Kumagai and Oba) uses a static permittivity of 11.7.", "VASP then relaxed the perfect cell and five of the defect's structures in HSE06, on the same lattice. The perfect cell's atoms hardly moved. The valence-band top is the perfect cell's highest level, moved by HSE06's own step from its k-point to the true top, and the gap of 1.1 eV is HSE06's by our DFT code. The step from the perfect cell's highest filled level to the valence-band top is 0.23 eV, by two HSE06 runs in our DFT code on r²SCAN's structures: the perfect supercell at its one k-point, and the crystal's own cell on a k-mesh. Having only one k-point shifts that level, usually downwards through the exact exchange, and counting the step from it cancels that error.", "With r²SCAN, VASP also relaxed the states that are stable or nearly so in a larger supercell, of 128 atoms whose images lie 15.4 Å apart, and corrected them likewise. That changed their energies by +0.11 eV at +2, +0.14 eV at +1, +0.15 eV at 0, +0.02 eV at −1 and −0.15 eV at −2. HSE06 wasn't run in that cell, and its energies at those charges are given the same changes. A still larger cell might move a level by up to as much again, either way.", "As the Fermi level rises through the gap, the defect's charge goes from +1 to 0, then −1, then −2. (+1/0) lies 0.23 eV above the valence-band top and 0.91 eV below the conduction-band bottom. (0/−1) lies 0.55 eV above the valence-band top and 0.60 eV below the conduction-band bottom. (−1/−2) lies 1.03 eV above the valence-band top and 0.12 eV below the conduction-band bottom.", "Counting from the valence-band top, the study from r²SCAN's energies, in the same gap, has (0/−1) at 0.67 eV; (−1/−2) at 1.14 eV. Not all of that study's levels are settled.", "At a charge of −2, it has 4 Si at 2.45 Å, where Si had 4 Si at 2.36 Å. At a charge of −1, with one unpaired electron and 63% of the atoms' spin on two Si and one Cd, it has 4 Si at 2.46 to 2.53 Å, where Si had 4 Si at 2.36 Å. At a charge of 0, it has 4 Si at 2.45 to 2.60 Å, where Si had 4 Si at 2.36 Å. At a charge of +1, with one unpaired electron and 59% of the atoms' spin on three Si and one Cd, it has 4 Si at 2.48 to 2.66 Å, where Si had 4 Si at 2.36 Å.", "The defect's own relaxation in HSE06 gained 0.04 eV at +2, 0.03 eV at +1, 0.02 eV at 0, 0.01 eV at −1 and 0.01 eV at −2.", "At a charge of 0 the defect can capture an electron from the conduction-band bottom, which frees 0.60 eV. The atoms then move, by 1.0 amu^½ Å in mass-weighted distance, and give 0.15 eV to phonons, so the emission peaks at 0.45 eV. By the forces that set off that motion, the phonons' mean energy is 46 meV. That makes the band 0.19 eV wide at half its height in the cold, and 0.23 eV at 300 K. The classical barrier to capture and the Huang–Rhys factor are too sensitive to the small forces that were left on the initial structure to be given. Any error in HSE06's gap passes into these energies. Stiff modes rule the phonons' mean energy, so a Huang–Rhys factor made from it would be a lower bound. In our one test, HSE06 put the emission of C in GaN 0.6 eV too low.", "That near the conduction-band bottom, and at so high a charge, (−1/−2) may not lie in the gap at all, given the error of the correction for the cell's size.", "In r²SCAN another spin lay about as low at a charge of 0. The hybrid wasn't run with that spin, so such a charge may be more stable than it seems here.", "The functionals r²SCAN, HSE06 and DD-RSH-CAM agree that this defect can turn negative (an acceptor level), but not on whether it can also turn positive (a donor level): in r²SCAN it is stable at a charge of 0, −1 and −2; in HSE06 and DD-RSH-CAM at +1, 0, −1 and −2. A level counts here however deep it is, and needn't dope the crystal. In r²SCAN a state at a disputed charge isn't counted, so that difference may not be real. Further charges may be stable in r²SCAN. Of the levels that can be compared, (−1/−2) differs most: r²SCAN, HSE06 and DD-RSH-CAM put it 99%, 90% and 99% of the way up their gaps, and differ by 9% of the gap. Levels that aren't settled in r²SCAN are left out of this comparison, and the functionals may differ more on those. These results aren't independent: each hybrid starts from r²SCAN's structures and spins and tries no other charge, and r²SCAN takes HSE06's band edges.", "The remaining notes are on the crystal's structure and ground state.", "At its size, the gap in r²SCAN is typically 20 to 40% too narrow, by our tests, and can be under half the real one."]}, "run_times": {"this_property": ["Our DFT code, r²SCAN single point (2 atoms, 6×6×6 k-mesh): 5 s on 4 vCPUs (Intel Xeon).", "Our DFT code, HSE06 single point with band energies (2 atoms, 7×7×7 k-mesh, bands at 3 k-points): 4 s on 16 vCPUs (Intel Xeon).", "Our DFT code, r²SCAN single point with band energies (2 atoms, 432 k-points, bands at 4 k-points): 5 s on 4 vCPUs (Intel Xeon).", "Our DFT code, r²SCAN DFPT Γ-point phonons, permittivity and Born charges with their ground state (2 atoms, 7×7×7 k-mesh, 12×12×12 k-mesh for the density and further k-points of its own for the field's response): 14 s on 4 vCPUs (Intel Xeon).", "pydefect, finite-size charge corrections, 24 runs: 2 to 3 s each on 4 vCPUs (AMD EPYC), summing to 60 s.", "Our DFT code, HSE06 single point of the perfect supercell for the step to the valence-band top (54 atoms, 1 k-point): 16 s on 16 vCPUs (Intel Xeon).", "Our DFT code, HSE06 single point with band edges for the step to the valence-band top (2 atoms, 576 k-points): 12 s on 16 vCPUs (Intel Xeon).", "Its runs, timed or not, include those on the perfect crystal, and the semilocal search for the defect's structures."]}}